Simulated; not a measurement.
{"formula": "Sc2O", "space_group": "I4_1/amd", "property": "pair of antisites", "of": {"defect": "O and Sc on each other's sites", "ends_as": "another defect, in which an exchanged atom lies far from the site that it was given", "charge": 0}, "method": {"name": "r²SCAN supercell, relaxed in a fixed cell", "program": "dft", "known_error": "It wasn't checked against measurement; in our tests larger cells changed it by up to 0.52 eV, and may change it by more where the two atoms aren't neighbours or leave their sites."}, "notes": ["Two nearby atoms of unlike elements, from among O and Sc, were exchanged in a supercell of 54 atoms that repeats every 9.8 Å, and all atoms were relaxed in the fixed cell."], "caution": "Some of these results are doubtful; see the notes after them.", "values": {"energy_to_exchange_two_nearby_atoms_eV": 6.71}, "structure": {"origin_choice": 2, "cell": {"a": 4.369, "c": 9.75}, "sites": [["Sc", "8e", 0, 0.25, 0.1073], ["O", "4a", 0, 0.75, 0.125]], "relaxed_in": "r²SCAN", "starting_structure": "a calculated one, made by putting other elements into a structure from the Materials Project or the Crystallography Open Database and relaxing it with the learned potential PET-OMat"}, "ground_state": {"method": "r²SCAN", "program": "dft", "energy_above_hull_meV_per_atom": 0, "magnetic_order": "none"}, "notes_on_the_results": {"notes": ["The cheapest pair that stays exchanged is O–Sc (4.04 Å), whose exchange takes 6.71 eV.", "The exchanged Sc ends 1.8 Å and the exchanged O ends 1.8 Å from the site that it was given, so the energy is that of what the swap turns into, and not of a plain pair of antisites. The distances that shorten by 0.4 Å or more, to under 3.6 Å, are 1 Sc–Sc from 4.04 to 2.67 Å, 1 Sc–Sc from 3.11 to 2.71 Å, 1 O–Sc from 3.27 to 1.98 Å, 1 O–Sc from 3.11 to 2.06 Å, 1 O–Sc from 3.54 to 2.07 Å, 1 Sc–Sc from 3.54 to 3.13 Å and 11 more, which may include new bonds. In all, 3 Sc and 1 O move by 0.8 to 1.8 Å.", "It has a moment of 1.12 μB.", "One Sc lies 5.3 Å away, about as far as the supercell reaches, yet its bond to one O, which is 4.4 Å from the defect, goes from 2.19 to 2.08 Å. So the distortion may be that of the defect and its copies together, and a lone one's may differ. A learned potential (PET-OMat) gave DFT its first guess, and found no other low minimum by pushing the atoms around this pair, leaving aside any in which it goes back. O–Sc (2.26 Å) and O–Sc (2.19 Å) don't count, since on relaxing one of the two atoms goes back to its own site. But the exchange of O–Sc (2.26 Å) then leaves another defect, with an atom of O 3.1 Å from the nearest O site. That takes only about 0.9 eV, on the relaxation's k-points and with no further check, so the crystal may disorder more easily than its swap suggests. The relaxation kept any symmetry that the pair has, which may be all that stops its atoms from going back."]}, "run_times": {"this_property": ["The learned potential PET-OMat, relaxations of a supercell with an antisite pair, 2 runs (54 atoms): 28 s (2 defect positions) and 51 s (1 defect position) on 16 vCPUs.", "r²SCAN relaxation in a fixed cell, 5 runs (54 atoms, 3×3×3 k-mesh): from 89 s (5 steps) to 20 min (spin-polarised, 6 steps) on 16 vCPUs (Intel Xeon), summing to 31 min.", "r²SCAN single point, 7 runs (54 atoms, spin-polarised): from 2.5 min (3×3×3 k-mesh) to 40 min (192 k-points) on 16 vCPUs (Intel Xeon), summing to 77 min.", "r²SCAN single point, 2 runs (6 atoms): 7 s (243 k-points) and 17 s (1,728 k-points) on 4 vCPUs (Intel Xeon).", "Together these used 29 vCPU-hours.", "Its runs, timed or not, include those on the perfect crystal."]}}